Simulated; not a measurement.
{"formula": "Ba3Mn3N5", "space_group": "P-1", "property": "band gap", "method": {"name": "HSE06, without phonons or spin–orbit coupling", "program": "dft", "known_error": "In our tests on 44 magnetic insulators of 3d metals, HSE06 missed the measured gap, mostly an edge of absorption, by 0.7 eV on average, and was usually too wide."}, "notes": ["Whether the gap is direct is judged in the zone of the magnetic cell, which is twice as large as the crystal's primitive cell and folds its bands.", "HSE06 can hold up moments and open a false gap in a compound that is really a metal, as many with one d electron or a mixed valence are.", "The remaining notes are on the crystal's structure and ground state.", "r²SCAN can choose the wrong magnetic order, or give one to a crystal that really has none."], "caution": "The crystal's structure or ground state is in some doubt; see the notes after the results.", "structure": {"cell": {"a": 5.923, "b": 8.029, "c": 8.866, "alpha": 103.99, "beta": 105.7, "gamma": 102.61}, "sites": [["Ba", "2i", 0.1714, 0.3678, 0.3833], ["Ba", "2i", 0.2041, 0.2246, 0.733], ["Ba", "2i", 0.2548, 0.9189, 0.1104], ["Mn", "2i", 0.2024, 0.4885, 0.0905], ["Mn", "2i", 0.4001, 0.8392, 0.4876], ["Mn", "2i", 0.415, 0.6758, 0.8258], ["N", "2i", 0.1752, 0.5759, 0.8959], ["N", "2i", 0.2604, 0.2447, 0.0562], ["N", "2i", 0.2751, 0.0213, 0.4424], ["N", "2i", 0.3477, 0.6689, 0.3079], ["N", "2i", 0.3338, 0.7467, 0.6486]], "relaxed_in": "r²SCAN", "starting_structure": "a calculated one from the Alexandria database"}, "values": {"band_gap_eV": 1.08, "gap_type": "indirect", "least_direct_gap_eV": 1.15}, "ground_state": {"method": "r²SCAN", "program": "dft", "energy_above_hull_meV_per_atom": 62, "band_gap_eV": 0.23, "magnetic_order": "antiferromagnetic"}, "notes_on_the_results": {"notes": ["The remaining notes are on the crystal's structure and ground state.", "Calculated moments can open a gap as narrow as this crystal's in one that is really a metal, as r²SCAN's do in TaSe₂, though a real gap may also be wider."]}, "run_times": {"this_property": ["HSE06 single point with band energies (44 atoms, 12 k-points, bands at 8 k-points, spin-polarised): 2.0 min on 32 vCPUs (AMD EPYC)."]}}